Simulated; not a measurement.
{"formula": "C16H15N2O3P", "space_group": "P-1", "property": "effective masses", "method": {"name": "r²SCAN+rVV10 without spin–orbit coupling or phonons, as the bare bands' conductivity masses, averaged over each edge's carriers at 300 K", "program": "The DFT code and BoltzTraP2 26.3.1"}, "notes": ["A carrier's mass is the harmonic mean over directions.", "The distance to the next band is the least at one k-point, among the states within 0.1 eV of the edge.", "A density-of-states mass gives the effective density of states at 300 K, and can lie under the conductivity mass where a band isn't parabolic.", "Values are capped at 50 mₑ. A heavier mass is only rough, and the interpolation's noise can make it far too light.", "Coordinates of k are in the reciprocal axes of the conventional cell.", "The remaining notes are on the crystal's structure and ground state.", "In a crystal of molecules, the gap in r²SCAN+rVV10 was typically 35 to 45% narrower than by G₀W₀ in our tests."], "caution": "Some of these results are doubtful; see the notes after them.", "structure": {"cell": {"a": 6.841, "b": 9.445, "c": 11.901, "alpha": 77.49, "beta": 73.59, "gamma": 74.05}, "sites": [["C", "2i", 0.0457, 0.1296, 0.2766], ["C", "2i", 0.0157, 0.7647, 0.4076], ["C", "2i", 0.0522, 0.5159, 0.3132], ["C", "2i", 0.1078, 0.3589, 0.7063], ["C", "2i", 0.1228, 0.2329, 0.6575], ["C", "2i", 0.1443, 0.1347, 0.065], ["C", "2i", 0.0657, 0.834, 0.9369], ["C", "2i", 0.1997, 0.118, 0.1718], ["C", "2i", 0.1871, 0.5196, 0.3788], ["C", "2i", 0.1659, 0.8398, 0.7243], ["C", "2i", 0.2035, 0.4553, 0.8587], ["C", "2i", 0.2537, 0.3572, 0.777], ["C", "2i", 0.2202, 0.8206, 0.8322], ["C", "2i", 0.3437, 0.4461, 0.9261], ["C", "2i", 0.4469, 0.2548, 0.7668], ["C", "2i", 0.4244, 0.7456, 0.1616], ["H", "2i", 0.012, 0.8596, 0.446], ["H", "2i", 0.0912, 0.1125, 0.3595], ["H", "2i", 0.0705, 0.4138, 0.28], ["H", "2i", 0.0566, 0.5377, 0.8719], ["H", "2i", 0.1107, 0.8182, 1.0198], ["H", "2i", 0.24, 0.1315, 0.6708], ["H", "2i", 0.2646, 0.1232, -0.0164], ["H", "2i", 0.2684, 0.6446, 0.4783], ["H", "2i", 0.3142, 0.4273, 0.3973], ["H", "2i", 0.3631, 0.0944, 0.1741], ["H", "2i", 0.3086, 0.5225, 0.9892], ["H", "2i", 0.274, 0.8247, 0.1686], ["H", "2i", 0.3819, 0.0752, 0.4302], ["H", "2i", 0.3836, 0.793, 0.8349], ["H", "2i", 0.5011, 0.1788, 0.702], ["P", "2i", 0.36, 0.8179, 0.5866], ["O", "2i", 0.2929, 0.9422, 0.4914], ["O", "2i", 0.3886, 0.6627, 0.5611], ["O", "2i", 0.432, 0.1696, 0.3871], ["N", "2i", 0.1656, 0.6423, 0.4245], ["N", "2i", 0.4726, 0.6529, 0.0826]], "relaxed_in": "r²SCAN+rVV10", "starting_structure": "a measured one from the Crystallography Open Database"}, "values": {"electron_mass_mₑ": 7.2, "electron_masses_by_direction_mₑ": {"at 12° from a": 3.0, "at 15° from the normal to the ab plane": 14, "normal to the ac plane": "over 50"}, "electron_density_of_states_mass_mₑ": 8.2, "effective_density_of_conduction_states_at_300_K_per_cm3": 5.9e+20, "conduction_bottom_at": "zone-boundary point k = (0, 0.5, 0.5)", "distance_to_the_next_conduction_band_eV": 0.0, "hole_mass_mₑ": 15, "hole_masses_by_direction_mₑ": {"at 11° from [10−1]": 8.7, "at 8° from the normal to the ac plane": 17, "at 23° from [101]": 33}, "hole_density_of_states_mass_mₑ": 10, "effective_density_of_valence_states_at_300_K_per_cm3": 8.5e+20, "valence_top_at": "near k = (0.43, 0.26, −0.16)", "distance_to_the_next_valence_band_eV": 0.0}, "ground_state": {"method": "r²SCAN+rVV10", "program": "dft", "energy_above_hull_meV_per_atom": 192, "magnetic_order": "none"}, "notes_on_the_results": {"notes": ["Electrons, whose edge lies at the zone-boundary point k = (0, 0.5, 0.5): 2.95 mₑ at 12° from a, 14.4 at 15° from the normal to the ab plane and 100 normal to the ac plane, with a harmonic mean of 7.18. Their density-of-states mass, with all bands and valleys, is 8.23 mₑ. At the edge's own wavevector, the next band lies 0.06 eV higher. Among the states within 0.1 eV of the edge, that vertical distance falls to zero.", "HSE06 puts the valence top at zone-boundary point k = (0.5, 0.5, 0), so the holes' masses may differ from these.", "The remaining notes are on the crystal's structure and ground state.", "Its volume ends 7% smaller than in the measured structure from which it began. The calculation leaves out thermal and zero-point expansion."], "on_the_method": {"known_error": "We have no test on crystals of molecules or on bands as narrow as its electrons' and holes', whose masses depend strongly on the functional, and whose real carriers often hop as small polarons."}}, "run_times": {"this_property": ["r²SCAN+rVV10 single point with band energies, 6 runs (74 atoms, 18 k-points): from 11 s (bands at 2 k-points) to 99 s (bands at 284 k-points) on 16 vCPUs (Intel Xeon), summing to 6.1 min.", "BoltzTraP2, band interpolation and Boltzmann transport (74 atoms, 8 bands, 342 irreducible k-points): 4 s on 4 vCPUs (Intel Xeon).", "Together these used 98 vCPU-minutes."]}}